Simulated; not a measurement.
{"formula": "Ca2Co3As4", "space_group": "P-4m2", "property": "electric field gradients and quadrupole couplings", "method": {"name": "r²SCAN", "program": "dft", "known_error": "In our tests on 74 crystals, none a known magnet or with a U, 83 quadrupole couplings lay typically 10% from the measured ones, but small ones can be far off, and in four salts with nearly degenerate d orbitals Fe's Mössbauer splittings were mostly 1.6 to 3 times too large."}, "notes": ["The gradients are for atoms at rest. Vzz is the tensor's principal value of largest size. A coupling is the size of eQVzz/h, for the isotope's tabulated quadrupole moment Q (Stone, IAEA, INDC(NDS)-0833, 2021). A site's number counts its element's sites in the structure's order.", "The gradients are those of the magnetic state, whose order, uneven filling of the orbitals or slight distortion can give a site a gradient or an asymmetry that the structure's symmetry forbids. Where it makes a site's atoms differ, the largest is given. An NQR line leaves out the hyperfine field of that order, which would split it.", "The remaining notes are on the crystal's structure and ground state.", "r²SCAN puts the magnetic metals Cr, Fe and Co too low in energy beside many of their compounds, so one that has been made can seem unstable, most of all where that element is among its competing phases.", "r²SCAN can give a metal moments that are too large, or that the real one lacks, and can choose the wrong order."], "caution": "Some of these results are doubtful; see the notes after them.", "structure": {"cell": {"a": 4.003, "c": 9.813}, "sites": [["Ca", "2g", 0, 0.5, 0.2594], ["Co", "1a", 0, 0, 0], ["Co", "1b", 0.5, 0.5, 0], ["Co", "1c", 0.5, 0.5, 0.5], ["As", "2g", 0, 0.5, 0.6075], ["As", "2g", 0, 0.5, 0.8812]], "relaxed_in": "r²SCAN", "starting_structure": "a calculated one, made by putting other elements into a structure from the Materials Project or the Crystallography Open Database and relaxing it with the learned potential PET-OMat"}, "values": {"sites": {"Ca": {"Vzz_1e21_V_per_m2": -0.82, "asymmetry": 0.74, "isotope": "43Ca", "quadrupole_coupling_size_MHz": 0.807, "highest_NQR_line_MHz": 0.163}, "Co1": {"Vzz_1e21_V_per_m2": -2.63, "asymmetry": 0.0, "isotope": "59Co", "quadrupole_coupling_size_MHz": 26.7, "highest_NQR_line_MHz": 5.72}, "Co2": {"Vzz_1e21_V_per_m2": -2.17, "asymmetry": 0.0, "isotope": "59Co", "quadrupole_coupling_size_MHz": 22.1, "highest_NQR_line_MHz": 4.73}, "Co3": {"Vzz_1e21_V_per_m2": -1.4, "asymmetry": 0.0, "isotope": "59Co", "quadrupole_coupling_size_MHz": 14.3, "highest_NQR_line_MHz": 3.06}, "As1": {"Vzz_1e21_V_per_m2": 17.5, "asymmetry": 0.64, "Vzz_axis": "along c", "isotope": "75As", "quadrupole_coupling_size_MHz": 132, "highest_NQR_line_MHz": 70.2}, "As2": {"Vzz_1e21_V_per_m2": 12.8, "asymmetry": 0.06, "Vzz_axis": "along c", "isotope": "75As", "quadrupole_coupling_size_MHz": 96.3, "highest_NQR_line_MHz": 48.2}}}, "ground_state": {"method": "r²SCAN", "program": "dft", "energy_above_hull_meV_per_atom": 56, "magnetic_order": "ferromagnetic"}, "notes_on_the_results": {"notes": ["By Löwdin's projections, As1's p orbital along the axis of Vzz holds 1.07 electrons, and the two across it 1.33 each on average; As2's p orbital along the axis of Vzz holds 1.13 electrons, and the two across it 1.33 each on average. These counts move charge from anions to cations, so they compare only between sites with like neighbours, and to about 0.03 electron. In our tests such counts followed large changes of a gradient, but not always those of about 10%.", "At Ca, Co1, Co2 and Co3, a coarser mesh of k-points may change the gradient by up to a quarter, or by 0.04 × 10²¹ V/m² where it is small."]}, "run_times": {"this_property": ["r²SCAN single point with electric field gradients, 2 runs (9 atoms, spin-polarised): 51 s (1,152 k-points) and 3.8 min (2,400 k-points) on 16 vCPUs.", "r²SCAN single point (9 atoms, 576 k-points, spin-polarised): 2.0 min on 4 vCPUs (AMD EPYC).", "Together these used 82 vCPU-minutes."]}}